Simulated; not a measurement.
{"formula": "Na(NH3)I", "space_group": "P2_1/m", "property": "effective masses", "method": {"name": "r²SCAN+rVV10 without spin–orbit coupling or phonons, as the bare bands' conductivity masses, averaged over each edge's carriers at 300 K", "program": "The DFT code and BoltzTraP2 26.3.1", "known_error": "In our tests against HSE06 with spin–orbit coupling, r²SCAN's mean masses were 8% off for the electrons of 12 semiconductors and 13% off for the holes of nine, which were mostly too light."}, "notes": ["The layers lie in the ab plane.", "A carrier's mass is the harmonic mean over directions.", "The distance to the next band is the least at one k-point, among the states within 0.1 eV of the edge.", "Spin–orbit coupling on its heavy atoms can change the masses markedly.", "The remaining notes are on the crystal's structure and ground state.", "The gap in r²SCAN+rVV10 is typically 20 to 30% too narrow, by our tests.", "With spin–orbit coupling a gap in r²SCAN+rVV10 is usually too narrow, so it needn't be nearer the real one than the gap without."], "values": {"electron_mass_mₑ": 0.35, "electron_masses_by_direction_mₑ": {"at 16° from [101]": 0.33, "along b": 0.36, "at 10° from [10−1]": 0.38}, "electron_mass_within_layers_mₑ": 0.36, "electron_density_of_states_mass_mₑ": 0.35, "effective_density_of_conduction_states_at_300_K_per_cm3": 5.2e+18, "conduction_bottom_at": "Γ", "distance_to_the_next_conduction_band_eV": 1.33, "hole_mass_mₑ": 1.5, "hole_masses_by_direction_mₑ": {"at 21° from [10−1]": 0.74, "along b": 2.6, "at 5° from [101]": 3.0}, "hole_mass_within_layers_mₑ": 1.3, "hole_density_of_states_mass_mₑ": 1.6, "effective_density_of_valence_states_at_300_K_per_cm3": 5.2e+19, "valence_top_at": "Γ", "distance_to_the_next_valence_band_eV": 0.23}, "structure": {"cell": {"a": 4.645, "b": 6.076, "c": 7.353, "beta": 102.75}, "sites": [["Na", "2e", 0.222, 0.25, 0.095], ["N", "2e", 0.9739, 0.25, 0.3468], ["H", "2e", 0.1221, 0.25, 0.4717], ["H", "4f", 0.1566, 0.6159, 0.6508], ["I", "2e", 0.6109, 0.25, 0.797]], "relaxed_in": "r²SCAN+rVV10", "starting_structure": "a calculated one, made by putting other elements into a structure from the Materials Project or the Crystallography Open Database and relaxing it with the learned potential PET-OMat"}, "ground_state": {"method": "r²SCAN+rVV10", "program": "dft", "energy_above_hull_meV_per_atom": 7, "magnetic_order": "none"}, "run_times": {"this_property": ["r²SCAN+rVV10 single point with band energies, 5 runs (12 atoms, 54 k-points): from 7 s (bands at 273 k-points) to 21 s (bands at 320 k-points) on 16 vCPUs (Intel Xeon), summing to 62 s.", "BoltzTraP2, band interpolation and Boltzmann transport (12 atoms, 5 bands, 578 irreducible k-points): 6 s on 4 vCPUs (AMD EPYC).", "Together these used 17 vCPU-minutes."]}}